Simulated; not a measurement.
{"formula": "C13H14F2N6O2", "space_group": "P-1", "property": "electric field gradients and quadrupole couplings", "method": {"name": "r²SCAN+rVV10", "program": "dft", "known_error": "In our tests on 74 crystals, 83 quadrupole couplings of various elements lay typically 10% from the measured ones, and within 25% four times in five, though small ones can be far off."}, "notes": ["The gradients are for atoms at rest. Vzz is the tensor's principal value of largest size. A coupling is the size of eQVzz/h, for the isotope's tabulated quadrupole moment Q (Stone, IAEA, INDC(NDS)-0833, 2021). A site's number counts its element's sites in the structure's order.", "Our tests had no ²H, and no ¹⁴N in a molecule. Where water or a CH₃, NH₃ or NH₄ group turns, a measured coupling is an average, and can be far smaller.", "The remaining notes are on the crystal's structure and ground state.", "In a crystal of molecules, the gap in r²SCAN+rVV10 was typically 35 to 45% narrower than by G₀W₀ in our tests."], "caution": "Some of these results are doubtful; see the notes after them.", "values": {"sites": {"C1": {"Vzz_1e21_V_per_m2": -4.32, "asymmetry": 0.74}, "C2": {"Vzz_1e21_V_per_m2": -2.53, "asymmetry": 0.31}, "C3": {"Vzz_1e21_V_per_m2": 3.43, "asymmetry": 0.33}, "C4": {"Vzz_1e21_V_per_m2": 1.42, "asymmetry": 0.72}, "C5": {"Vzz_1e21_V_per_m2": 1.9, "asymmetry": 0.28}, "C6": {"Vzz_1e21_V_per_m2": 2.35, "asymmetry": 0.08}, "C7": {"Vzz_1e21_V_per_m2": 3.52, "asymmetry": 0.39}, "C8": {"Vzz_1e21_V_per_m2": -2.15, "asymmetry": 0.27}, "C9": {"Vzz_1e21_V_per_m2": 1.62, "asymmetry": 0.17}, "C10": {"Vzz_1e21_V_per_m2": -4.24, "asymmetry": 0.98}, "C11": {"Vzz_1e21_V_per_m2": 3.53, "asymmetry": 0.51}, "C12": {"Vzz_1e21_V_per_m2": -1.86, "asymmetry": 0.54}, "C13": {"Vzz_1e21_V_per_m2": -2.09, "asymmetry": 0.63}, "H1": {"Vzz_1e21_V_per_m2": 2.72, "asymmetry": 0.08, "isotope": "2H", "quadrupole_coupling_size_MHz": 0.188, "highest_NQR_line_MHz": 0.145}, "H2": {"Vzz_1e21_V_per_m2": 2.68, "asymmetry": 0.17, "isotope": "2H", "quadrupole_coupling_size_MHz": 0.185, "highest_NQR_line_MHz": 0.147}, "H3": {"Vzz_1e21_V_per_m2": 3.07, "asymmetry": 0.12, "isotope": "2H", "quadrupole_coupling_size_MHz": 0.212, "highest_NQR_line_MHz": 0.166}, "H4": {"Vzz_1e21_V_per_m2": 2.99, "asymmetry": 0.16, "isotope": "2H", "quadrupole_coupling_size_MHz": 0.207, "highest_NQR_line_MHz": 0.163}, "H5": {"Vzz_1e21_V_per_m2": 2.94, "asymmetry": 0.1, "isotope": "2H", "quadrupole_coupling_size_MHz": 0.203, "highest_NQR_line_MHz": 0.158}, "H6": {"Vzz_1e21_V_per_m2": 2.71, "asymmetry": 0.09, "isotope": "2H", "quadrupole_coupling_size_MHz": 0.187, "highest_NQR_line_MHz": 0.144}, "H7": {"Vzz_1e21_V_per_m2": 2.7, "asymmetry": 0.04, "isotope": "2H", "quadrupole_coupling_size_MHz": 0.187, "highest_NQR_line_MHz": 0.142}, "H8": {"Vzz_1e21_V_per_m2": 2.92, "asymmetry": 0.07, "isotope": "2H", "quadrupole_coupling_size_MHz": 0.202, "highest_NQR_line_MHz": 0.155}, "H9": {"Vzz_1e21_V_per_m2": 2.7, "asymmetry": 0.08, "isotope": "2H", "quadrupole_coupling_size_MHz": 0.187, "highest_NQR_line_MHz": 0.144}, "H10": {"Vzz_1e21_V_per_m2": 2.85, "asymmetry": 0.08, "isotope": "2H", "quadrupole_coupling_size_MHz": 0.197, "highest_NQR_line_MHz": 0.152}, "H11": {"Vzz_1e21_V_per_m2": 2.69, "asymmetry": 0.07, "isotope": "2H", "quadrupole_coupling_size_MHz": 0.186, "highest_NQR_line_MHz": 0.143}, "H12": {"Vzz_1e21_V_per_m2": 2.77, "asymmetry": 0.08, "isotope": "2H", "quadrupole_coupling_size_MHz": 0.192, "highest_NQR_line_MHz": 0.148}, "H13": {"Vzz_1e21_V_per_m2": 2.57, "asymmetry": 0.05, "isotope": "2H", "quadrupole_coupling_size_MHz": 0.177, "highest_NQR_line_MHz": 0.135}, "H14": {"Vzz_1e21_V_per_m2": 2.94, "asymmetry": 0.09, "isotope": "2H", "quadrupole_coupling_size_MHz": 0.203, "highest_NQR_line_MHz": 0.157}, "O1": {"Vzz_1e21_V_per_m2": -11.8, "asymmetry": 0.79, "isotope": "17O", "quadrupole_coupling_size_MHz": 7.3, "highest_NQR_line_MHz": 2.0}, "O2": {"Vzz_1e21_V_per_m2": 16.5, "asymmetry": 0.84, "isotope": "17O", "quadrupole_coupling_size_MHz": 10.2, "highest_NQR_line_MHz": 2.77}, "N1": {"Vzz_1e21_V_per_m2": -7.18, "asymmetry": 0.15, "Vzz_axis": "at 52° to its shortest bond (to C)", "isotope": "14N", "quadrupole_coupling_size_MHz": 3.55, "highest_NQR_line_MHz": 2.8}, "N2": {"Vzz_1e21_V_per_m2": -6.04, "asymmetry": 0.64, "Vzz_axis": "at 89° to its shortest bond (to C)", "isotope": "14N", "quadrupole_coupling_size_MHz": 2.99, "highest_NQR_line_MHz": 2.72}, "N3": {"Vzz_1e21_V_per_m2": -6.9, "asymmetry": 0.19, "Vzz_axis": "at 51° to its shortest bond (to C)", "isotope": "14N", "quadrupole_coupling_size_MHz": 3.41, "highest_NQR_line_MHz": 2.72}, "N4": {"Vzz_1e21_V_per_m2": -6.31, "asymmetry": 0.57, "Vzz_axis": "at 87° to its shortest bond (to C)", "isotope": "14N", "quadrupole_coupling_size_MHz": 3.12, "highest_NQR_line_MHz": 2.78}, "N5": {"Vzz_1e21_V_per_m2": -8.75, "asymmetry": 0.83, "Vzz_axis": "at 32° to its shortest bond (to C)", "isotope": "14N", "quadrupole_coupling_size_MHz": 4.32, "highest_NQR_line_MHz": 4.14}, "N6": {"Vzz_1e21_V_per_m2": -9.1, "asymmetry": 0.76, "Vzz_axis": "at 32° to its shortest bond (to C)", "isotope": "14N", "quadrupole_coupling_size_MHz": 4.5, "highest_NQR_line_MHz": 4.22}, "F1": {"Vzz_1e21_V_per_m2": 27.5, "asymmetry": 0.19}, "F2": {"Vzz_1e21_V_per_m2": 27.3, "asymmetry": 0.16}}}, "structure": {"cell": {"a": 5.495, "b": 11.53, "c": 11.8, "alpha": 71.16, "beta": 78.07, "gamma": 85.63}, "sites": [["C", "2i", 0.0496, 0.3239, 0.0931], ["C", "2i", 0.0549, 0.9616, 0.6794], ["C", "2i", 0.0896, 0.6927, 0.0796], ["C", "2i", 0.1094, 0.2293, 0.8996], ["C", "2i", 0.1218, 0.6451, 0.983], ["C", "2i", 0.1485, 0.1809, 0.7914], ["C", "2i", 0.1645, 0.0395, 0.8387], ["C", "2i", 0.2293, 0.4465, 0.5966], ["C", "2i", 0.252, 0.2481, 0.0761], ["C", "2i", 0.2764, 0.2036, 0.9788], ["C", "2i", 0.3867, 0.2369, 0.7005], ["C", "2i", 0.4266, 0.5462, 0.6682], ["C", "2i", 0.4116, 0.8961, 0.6211], ["H", "2i", -0.0163, 0.0079, 0.8951], ["H", "2i", 0.0172, 0.7852, 0.3514], ["H", "2i", 0.0334, 0.8253, 0.527], ["H", "2i", 0.0651, 0.6895, 0.5356], ["H", "2i", 0.111, 0.4169, 0.5492], ["H", "2i", 0.1414, 0.0161, 0.3064], ["H", "2i", 0.2187, 0.6678, 0.1419], ["H", "2i", 0.2749, 0.5835, 0.9678], ["H", "2i", 0.3088, 0.006, 0.8922], ["H", "2i", 0.3847, 0.2231, 0.1363], ["H", "2i", 0.4048, 0.2105, 0.6181], ["H", "2i", 0.4366, 0.1461, 0.4267], ["H", "2i", 0.4477, 0.7921, 0.2602], ["H", "2i", 0.4968, 0.6213, 0.6875], ["O", "2i", 0.032, 0.2365, 0.5005], ["O", "2i", 0.0588, 0.7858, 0.2648], ["N", "2i", 0.1753, 0.906, 0.6014], ["N", "2i", 0.2128, 0.9842, 0.7421], ["N", "2i", 0.2584, 0.56, 0.5949], ["N", "2i", 0.3737, 0.3693, 0.6664], ["N", "2i", 0.444, 0.9428, 0.7054], ["N", "2i", 0.5014, 0.4322, 0.7141], ["F", "2i", 0.0228, 0.3687, 0.187], ["F", "2i", 0.4774, 0.1311, 0.9612]], "relaxed_in": "r²SCAN+rVV10", "starting_structure": "a measured one from the Crystallography Open Database"}, "ground_state": {"method": "r²SCAN+rVV10", "program": "dft", "energy_above_hull_meV_per_atom": 290, "magnetic_order": "none"}, "notes_on_the_results": {"notes": ["By Löwdin's projections, N1's p orbital along the axis of Vzz holds 1.54 electrons, and the two across it 1.19 each on average; N5's p orbital along the axis of Vzz holds 1.54 electrons, and the two across it 1.13 each on average; N6's p orbital along the axis of Vzz holds 1.54 electrons, and the two across it 1.11 each on average. These counts move charge from anions to cations, so they compare only between sites with like neighbours, and to about 0.03 electron. In our tests such counts followed large changes of a gradient, but not always those of about 10%.", "Where the asymmetry is near 1, Vzz's sign and axis say little.", "The remaining notes are on the crystal's structure and ground state.", "Its volume ends 6% smaller than in the measured structure from which it began. The calculation leaves out thermal and zero-point expansion."]}, "run_times": {"this_property": ["r²SCAN+rVV10 single point with electric field gradients (74 atoms, 72 k-points): 31 s on 16 vCPUs (Intel Xeon).", "r²SCAN+rVV10 single point (74 atoms, 72 k-points): 30 s on 16 vCPUs (AMD EPYC).", "Together these used 16 vCPU-minutes."]}}